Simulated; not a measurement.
{"formula": "SrLaSbTe", "space_group": "R3m", "property": "point defect", "of": {"defect": "Sb vacancy"}, "method": {"name": "DD-RSH-CAM supercell at one k-point, with the atoms held where r²SCAN+rVV10 left them after a search in PBEsol, and corrected for its size", "program": "VASP 6.6.1, with our DFT code for the band gap and the permittivities, our DFT code for the step to the valence-band top, and pydefect 0.10.1 for the correction", "known_error": "Seven anion vacancies' levels were 0.2 eV from measured ones on average. Any check of this hybrid's levels against measurement, here or in the notes, used r²SCAN's step from the supercell's highest filled level to the valence-band top. None was repeated with the hybrid's own step, which is used here. That step is calculated in our DFT code, and is taken to be the same in VASP."}, "notes": ["Charges from +3 to +1 were calculated, in a supercell of 48 atoms whose images lie 12.4 Å apart. There, at one mean-value k-point, away from Γ, VASP relaxed seven defect structures with PBEsol, and then, with r²SCAN+rVV10, the best at each charge that the defect held. A relaxation stops, often at its first step in the second functional, once it is predicted to gain under 4 meV more in the first or 8 meV in the second, and that gain is counted. One that runs out of steps may have up to 50 meV left. The size correction (after Kumagai and Oba) uses a static permittivity of 14.7 to 19.0 by axis.", "The remaining notes are on the crystal's structure and ground state.", "Without spin–orbit coupling, a narrow gap in r²SCAN+rVV10 of a compound of Sb, Te, Hg or Tl can be too wide as well as too narrow.", "With spin–orbit coupling a gap in r²SCAN+rVV10 is usually too narrow, so it needn't be nearer the real one than the gap without."], "caution": "Some of these results are doubtful; see the notes after them.", "values": {"host_band_gap_eV": 0.93, "stable_charges": null, "transition_levels": [{"charges": "+3/+2", "above_valence_band_eV": 0.27, "below_conduction_band_eV": 0.65}, {"charges": "+2/0", "above_valence_band_eV": null, "below_conduction_band_eV": null}]}, "structure": {"cell": {"a": 4.674, "c": 22.954}, "sites": [["Sr", "3a", 0, 0, 0], ["La", "3a", 0, 0, 0.4928], ["Sb", "3a", 0, 0, 0.7514], ["Te", "3a", 0, 0, 0.2448]], "relaxed_in": "r²SCAN+rVV10", "starting_structure": "a calculated one from the Alexandria database"}, "ground_state": {"method": "r²SCAN+rVV10", "program": "our DFT code", "energy_above_hull_meV_per_atom": 66, "magnetic_order": "none"}, "notes_on_the_results": {"notes": ["VASP then ran DD-RSH-CAM on three of the defect's structures and on the perfect cell, with the atoms held. Those are the states that were stable in r²SCAN or might become so, and the hybrid hasn't tested any other charge. The valence-band top is the perfect cell's highest level, moved by DD-RSH-CAM's own step from its k-point to the true top, and the gap of 0.9 eV is DD-RSH-CAM's by our DFT code. These values leave out spin–orbit coupling, which narrows the ground state's gap by 0.20 eV. The step from the perfect cell's highest filled level to the valence-band top is 0.25 eV, by two DD-RSH-CAM runs in our DFT code on r²SCAN+rVV10's structures: the perfect supercell at its one k-point, and the crystal's own cell on a k-mesh. Having only one k-point shifts that level, usually downwards through the exact exchange, and counting the step from it cancels that error. DD-RSH-CAM's share of exact exchange falls from 100% at short range to 11% at long range, which is the inverse of the crystal's electronic permittivity, and is half way between at 0.4 Å.", "A carrier that is widely spread in r²SCAN isn't shown to be localised in the hybrid. In so small a cell its exchange with itself and the size correction then make its level too deep, so that isn't settled.", "As the Fermi level rises through the gap, the defect's charge seems to go from +3 to +2, then 0. (+3/+2) lies 0.27 eV above the valence-band top and 0.65 eV below the conduction-band bottom. (+2/0) isn't settled, and came out 0.91 eV above the valence-band top and 0.01 eV below the conduction-band bottom. It takes more than one electron at once, but there the charge +1 lies 0.00 eV higher, so near that a negative U isn't shown. No negative state was found to be stable in the gap.", "Counting from the valence-band top, the study from r²SCAN+rVV10's energies, in HSE06's gap of 0.9 eV, has (+3/+2) at 0.07 eV; (+2/+1) at 0.85 eV; (+1/0) shallow, about 0.014 eV from the conduction-band bottom by a hydrogen-like model. That puts (+3/+2) 0.84 eV and (+2/+1) 0.06 eV below HSE06's conduction-band bottom.", "At a charge of +3, its 3 nearest La (at first 3.20 Å away) move about 0.3 Å outwards, and its 3 nearest Sr (at first 3.33 Å away) move about 0.2 Å outwards. At a charge of +2, with one unpaired electron and 63% of the atoms' spin on three La, its 3 nearest La (at first 3.20 Å away) move about 0.15 Å outwards, and its 3 nearest Sr (at first 3.33 Å away) move about 0.1 Å outwards. At a charge of +1, its 3 nearest La (at first 3.20 Å away) move by under 0.05 Å on average, and its 3 nearest Sr (at first 3.33 Å away) move about 0.05 Å inwards.", "Much of the conduction-band bottom lies on La, whose 4f levels r²SCAN+rVV10 misplaces, so the defect's levels are less sure than usual. No run was made at a charge of 0, so a deeper state there isn't ruled out. No run was made at a negative charge, since the search stops where PBEsol shows no level of the defect's own for more electrons, so such a state isn't ruled out. That near the valence-band top, and at so high a charge, (+3/+2) may not lie in the gap at all, given the error of the correction for the cell's size.", "The study in r²SCAN has these doubts, which the hybrid hasn't tested. With the Fermi level at the valence-band top, Te on Sb's site and a distant vacancy of Te together cost 0.7 eV less, so there this vacancy may turn into such a pair."]}, "run_times": {"this_property": ["Our DFT code, r²SCAN DFPT permittivity and Born charges with their ground state (4 atoms, 196 k-points, further k-points of its own for the field's response): 37 s on 4 vCPUs (AMD EPYC).", "Our DFT code, RPA@r²SCAN dielectric matrix at one q-point with its ground state (4 atoms, 4 k-points, 1,299 empty bands, 150 eV screening cutoff): 7 s on 16 vCPUs (Intel Xeon).", "Our DFT code, DD-RSH-CAM single point (4 atoms, 108 k-points): 59 s on 16 vCPUs (Intel Xeon).", "Our DFT code, r²SCAN single point, 2 runs (4 atoms): 5 s (64 k-points) and 9 s (256 k-points) on 4 vCPUs (AMD EPYC).", "Our DFT code, r²SCAN single point with band energies, 3 runs (4 atoms): from 6 s (108 k-points, bands at 4 k-points) to 13 s (196 k-points, bands at 98 k-points) on 4 vCPUs (AMD EPYC), summing to 27 s.", "Our DFT code, HSE06 single point (4 atoms, 108 k-points): 15 s on 16 vCPUs (AMD EPYC).", "Our DFT code, r²SCAN DFPT Γ-point phonons, permittivity and Born charges with their ground state (4 atoms, 196 k-points, further k-points of its own for the field's response): 38 s on 16 vCPUs (AMD EPYC).", "pydefect, finite-size charge corrections, 13 runs: 2 to 3 s each on 4 vCPUs, summing to 30 s.", "Our DFT code, DD-RSH-CAM single point of the perfect supercell for the step to the valence-band top (48 atoms, 1 k-point): 26 s on 16 vCPUs (Intel Xeon).", "Our DFT code, DD-RSH-CAM single point with band edges for the step to the valence-band top (4 atoms, 196 k-points): 15 s on 16 vCPUs (Intel Xeon).", "Its runs, timed or not, include those on the perfect crystal, and the semilocal search for the defect's structures."]}}